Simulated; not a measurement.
{"formula": "BiTeSe", "space_group": "C2/m", "property": "surface energy and band edges", "of": {"face": "(1 0 -1)", "termination": "Se, with Bi at 0.60 Å beneath it as cut"}, "method": {"name": "r²SCAN+rVV10 on a slab", "program": "dft"}, "notes": ["The cut isn't flat, but goes round some atoms.", "The slab is bare and stoichiometric. A learned potential (PET-OMat) chose its cut and starting positions, from which r²SCAN+rVV10 relaxed it, with its middle held.", "The values leave out spin–orbit coupling.", "The remaining notes are on the crystal's structure and ground state.", "The ground state's two gaps alone don't show whether spin–orbit coupling has inverted the bands.", "Without spin–orbit coupling, the gap in r²SCAN+rVV10 of a compound of Pb, Bi or Po can be far wider than the real one, as it is in PbTe and Bi₂Te₃.", "With spin–orbit coupling a gap in r²SCAN+rVV10 is usually too narrow, unless the bands are inverted, so it needn't be nearer the real one than the gap without."], "caution": "Some of these results are doubtful; see the notes after them.", "structure": {"cell": {"a": 15.95, "b": 4.333, "c": 5.95, "beta": 106.44}, "sites": [["Bi", "4i", 0.1621, 0, 0.2492], ["Te", "4i", 0.4809, 0, 0.7525], ["Se", "4i", 0.2086, 0, 0.7227]], "relaxed_in": "r²SCAN+rVV10", "starting_structure": "a calculated one from the Alexandria database", "slab": {"atoms": 42, "thickness_A": 20.7, "surface_cell": {"a": 4.33, "b": 15.36, "gamma": 90.0}}}, "values": {"surface_energy_J_per_m2": null, "ionisation_energy_eV": null, "electron_affinity_eV": null}, "ground_state": {"method": "r²SCAN+rVV10", "program": "dft", "energy_above_hull_meV_per_atom": 52, "magnetic_order": "none"}, "notes_on_the_results": {"notes": ["More than 3.5 Å below the face, neighbouring atoms move 0.5 Å against each other as the slab relaxes, so it may no longer be a piece of this crystal. So its figures are unreliable, and none is given as a value.", "The cut breaks 3.0 Te–Te (2.83 to 3.23 Å) bonds per nm², besides 6.0 Bi–Se (3.42 Å) contacts, for the two new faces together."], "on_the_method": {"known_error": "None applies, since it gives no value."}}, "run_times": {"this_property": ["The learned potential PET-OMat, first guess at the structure, which DFT may not use (6 atoms): 10 s on 4 vCPUs (AMD EPYC).", "The learned potential PET-OMat, screening and relaxations of candidate slabs, 3 runs (at most 128 atoms): from 38 s (1 face) to 1.9 min (14 faces) on 16 vCPUs (AMD EPYC), summing to 3.6 min.", "r²SCAN+rVV10 relaxation in a fixed cell (18 atoms, 18 k-points, cell with vacuum, 8 steps): 1.9 min on 4 vCPUs (Intel Xeon 6975P-C).", "r²SCAN+rVV10 relaxation in a fixed cell, 8 runs (cell with vacuum): from 36 s (24 atoms, 18 k-points, 4 steps) to 5.0 min (42 atoms, 27 k-points, 11 steps) on 16 vCPUs (Intel Xeon), summing to 13 min.", "r²SCAN+rVV10 single point, 6 runs: from 14 s (6 atoms, 168 k-points) to 50 s (18 atoms, 28 k-points, cell with vacuum) on 4 vCPUs, summing to 3.0 min.", "r²SCAN+rVV10 single point, 9 runs: from 19 s (30 atoms, 8 k-points, cell with vacuum) to 2.3 min (42 atoms, 52 k-points, cell with vacuum) on 16 vCPUs (Intel Xeon), summing to 6.3 min.", "r²SCAN+rVV10 single point with band energies, 3 runs (cell with vacuum): from 60 s (24 atoms, 28 k-points, bands at 35 k-points) to 84 s (42 atoms, 14 k-points, bands at 21 k-points) on 16 vCPUs (Intel Xeon), summing to 3.5 min.", "r²SCAN+rVV10 single point with band energies, 2 runs (6 atoms, bands at 1 k-point): 8 s (100 k-points) and 9 s (135 k-points) on 4 vCPUs (Intel Xeon).", "HSE06 single point with band energies (6 atoms, 100 k-points, bands at 8 k-points): 27 s on 16 vCPUs (AMD EPYC).", "HSE06 single point, 3 runs (8 k-points, cell with vacuum): from 53 s (18 atoms) to 4.0 min (30 atoms) on 16 vCPUs (Intel Xeon), summing to 6.0 min.", "Together these used 9.0 vCPU-hours.", "These runs were for 4 cuts of its faces together."]}}